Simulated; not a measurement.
{"formula": "Li2PaMoO6", "space_group": "P-1", "property": "effective masses", "method": {"name": "r²SCAN without spin–orbit coupling or phonons, as the bare bands' conductivity masses, averaged over each edge's carriers at 300 K", "program": "The DFT code and BoltzTraP2 26.3.1"}, "notes": ["A carrier's mass is the harmonic mean over directions.", "The distance to the next band is the least at one k-point, among the states within 0.1 eV of the edge.", "A density-of-states mass is that of one band with both spins which would hold as many carriers.", "The moments are held in their order, which a real crystal may have lost at 300 K. Another order, even of nearly the same energy, can halve or double a heavy mass.", "In reality an actinide's 5f bands are much changed by spin–orbit coupling and by correlation, which are left out, so the figures for any edge that is made of them are only a rough guide.", "Coordinates of k are in the reciprocal axes of the conventional cell.", "The remaining notes are on the crystal's structure and ground state.", "Few compounds of Pa have been made, so a missing competing phase is likelier than usual.", "r²SCAN can choose the wrong magnetic order, or give one to a crystal that really has none."], "caution": "Some of these results are doubtful; see the notes after them.", "values": {"electron_mass_mₑ": 4.8, "electron_masses_by_direction_mₑ": {"at 26° from [11−1]": 3.0, "at 16° from c": 5.5, "at 17° from the normal to the ac plane": 8.9}, "electron_density_of_states_mass_mₑ": 6.6, "effective_density_of_conduction_states_at_300_K_per_cm3": 4.2e+20, "conduction_bottom_at": "zone-boundary point k = (0, 0.5, 0)", "distance_to_the_next_conduction_band_of_its_spin_eV": 0.0, "distance_to_the_conduction_bottom_of_the_other_spin_eV": 0.34, "hole_mass_mₑ": 3.1, "hole_masses_by_direction_mₑ": {"at 7° from b": 1.8, "at 11° from the normal to the ab plane": 3.0, "at 9° from the normal to the bc plane": 11}, "hole_density_of_states_mass_mₑ": 3.3, "effective_density_of_valence_states_at_300_K_per_cm3": 1.5e+20, "valence_top_at": "near k = (0.58, 0.5, 0.26)", "distance_to_the_next_valence_band_of_its_spin_eV": 2.38, "distance_to_the_valence_top_of_the_other_spin_eV": 2.41}, "structure": {"cell": {"a": 5.133, "b": 5.181, "c": 5.818, "alpha": 64.72, "beta": 64.15, "gamma": 60.55}, "sites": [["Li", "2i", 0.2119, 0.194, 0.3878], ["Pa", "1a", 0, 0, 0], ["Mo", "1h", 0.5, 0.5, 0.5], ["O", "2i", 0.1188, 0.7633, 0.723], ["O", "2i", 0.2633, 0.5885, 0.2823], ["O", "2i", 0.3901, 0.1289, 0.7267]], "relaxed_in": "r²SCAN", "starting_structure": "a calculated one from the Alexandria database"}, "ground_state": {"method": "r²SCAN", "program": "dft", "energy_above_hull_meV_per_atom": 103, "magnetic_order": "ferromagnetic", "kind_of_order_is_decided_in_this_method": false}, "notes_on_the_results": {"notes": ["HSE06 puts the conduction bottom at zone-boundary point k = (0.5, 0.5, 0), so the electrons' masses may differ from these.", "The gap of these bands, 0.35 eV, is well under HSE06's, 1.62, but HSE06 can overstate the gaps of such compounds, so either may be the nearer.", "The real crystal may be a metal, without these band edges.", "The remaining notes are on the crystal's structure and ground state.", "The magnetic order is undecided, since the lowest states are too close to rank with confidence.", "The gap depends on the order: in r²SCAN and on the same k-points, another state, with opposed spins and no net moment, has a gap that is 0.23 eV wider.", "Without a U, the gap in r²SCAN of a compound with moments on an open d shell can be several times too narrow."], "on_the_method": {"known_error": "We have no test on magnets or on bands as narrow as its electrons' and holes', whose masses depend strongly on the functional, and whose real carriers often hop as small polarons."}}, "run_times": {"this_property": ["r²SCAN single point with band energies, 6 runs (10 atoms, 384 k-points, spin-polarised): from 10 s (bands at 304 k-points) to 98 s (bands at 276 k-points) on 16 vCPUs, summing to 2.9 min.", "BoltzTraP2, band interpolation and Boltzmann transport (10 atoms, 5 bands, 766 irreducible k-points): 16 s on 4 vCPUs (Intel Xeon).", "Together these used 47 vCPU-minutes."]}}